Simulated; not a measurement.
{"formula": "Cs3Fe2S4", "space_group": "Pnma", "property": "magnetic ground state among collinear orders", "method": {"name": "r²SCAN+rVV10", "program": "dft", "known_error": "On insulators without a U in our tests, it told rightly whether a magnet has a net moment or is an antiferromagnet in 124 of 135, missed measured ordered moments by 0.4 μB on average, and gave an order to 9 of 22 that really have none. Its competing phases and elements may have used any of our builds. Put on one zero, their energies agreed within 0.13 meV per atom in nine of ten, but about one magnetic run in fifty ended in another state."}, "notes": ["The moments are spins alone, and a site's is that within a sphere whose radius is about 0.4 of its atom's shortest bond.", "A label such as S1 counts that element's sites, in the structure's order.", "Without a U, the gap in r²SCAN+rVV10 of a compound with moments on an open d shell can be several times too narrow."], "caution": "Some of these results are doubtful; see the notes after them.", "values": {"magnetic_order": "antiferromagnetic", "kind_of_order_is_decided_in_this_method": true, "net_moment_μB_per_formula_unit": 0.0, "site_moments_μB": {"Fe": [3.36, -3.36], "S1": [0.2, -0.2], "S2": [0.19, -0.19]}, "list_of_orders": [{"order": "the ground state's order (spins opposed in none of the Fe–Fe pairs at 2.62 Å, all at 2.97 Å and all at 7.29 Å)", "energy_meV_per_magnetic_atom": -172}, {"order": "spins opposed in none of the Fe–Fe pairs at 2.62 Å, all at 2.97 Å and half at 7.29 Å", "energy_meV_per_magnetic_atom": -172}, {"order": "spins opposed in none of the Fe–Fe pairs at 2.62 Å, all at 2.97 Å and none at 7.29 Å", "energy_meV_per_magnetic_atom": -172}, {"order": "spins opposed in half of the Fe–Fe pairs at 2.62 Å, half at 2.97 Å and half at 7.29 Å", "energy_meV_per_magnetic_atom": -144}, {"order": "spins opposed in all of the Fe–Fe pairs at 2.62 Å, none at 2.97 Å and half at 7.29 Å", "energy_meV_per_magnetic_atom": -118}, {"order": "parallel spins", "energy_meV_per_magnetic_atom": 0}]}, "structure": {"cell": {"a": 7.499, "b": 10.987, "c": 12.93}, "sites": [["Cs", "4c", 0.0113, 0.25, 0.0561], ["Cs", "8d", 0.1045, 0.0294, 0.7868], ["Fe", "8d", 0.0097, 0.6285, 0.5074], ["S", "4c", 0.0431, 0.25, 0.3498], ["S", "4c", 0.3981, 0.25, 0.8719], ["S", "8d", 0.2299, 0.0133, 0.5363]], "relaxed_in": "r²SCAN+rVV10", "starting_structure": "a calculated one from the Materials Project"}, "ground_state": {"method": "r²SCAN+rVV10", "program": "dft", "energy_above_hull_meV_per_atom": 0}, "notes_on_the_results": {"notes": ["By their coarse meshes of k-points, the list's energies can be several meV off.", "Spins are parallel out to 2.67 Å, and opposed in all of the Fe–Fe pairs at 2.83 Å. The spins form (011) layers 2.0 to 2.3 Å apart, two up and two down.", "This is the lowest state found from 30 collinear starts. The list's distances and energies, per Fe, are from rougher runs with fewer k-points, on the structure relaxed from parallel spins. With the two compared states relaxed and with the full k-points, this state lies 198 meV per Fe below parallel spins. The list leaves out further states, from −128 up."]}}